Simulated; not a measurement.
{"formula": "BaSe2F10", "space_group": "C2/c", "property": "large polarons", "method": {"name": "r²SCAN+rVV10, by Fröhlich's model and Feynman's solution of it, from the band masses, the Born charges and the vibrations at Γ, with the response to a field in r²SCAN", "program": "dft", "known_error": "In our tests on six simple semiconductors and halides, the electrons' coupling lay within 20% of the value that follows from measurements in five (listed by Devreese, arXiv:cond-mat/0004497) and was half of it in CuCl (whose measured phonon we took from memory), and holes, edges of d or f bands and compounds of Pb, Bi or Po weren't tested."}, "notes": ["Spin–orbit coupling is left out. Where an edge is made of the levels of Se, other than s levels, it can change that carrier's mass severalfold, and the other values change with the mass.", "Masses are in electron masses, at the polar phonons' energy from each band edge, and α is the Fröhlich coupling. The model leaves out short-range forces, which can trap a carrier whatever its α.", "Here k is in the reciprocal vectors of the cell that is given.", "The remaining notes are on the crystal's structure and ground state.", "The gap of a halide in r²SCAN+rVV10 is typically 25 to 35% too narrow, by our tests."], "structure": {"cell": {"a": 16.616, "b": 4.703, "c": 10.054, "beta": 112.97}, "sites": [["Ba", "4e", 0, 0.0431, 0.25], ["Se", "8f", 0.1563, 0.4237, 0.5705], ["F", "8f", 0.058, 0.2469, 0.5496], ["F", "8f", 0.0783, 0.4422, 0.8786], ["F", "8f", 0.112, 0.2989, 0.1521], ["F", "8f", 0.1699, 0.0979, 0.4744], ["F", "8f", 0.1985, 0.2433, 0.7399]], "relaxed_in": "r²SCAN+rVV10", "starting_structure": "a guess, made by putting other elements into another crystal's structure, and relaxing or resizing it with learned potentials"}, "values": {"electron_frohlich_coupling": 7.6, "electron_polaron_binding_meV": null, "electron_polaron_mass_m_e": null, "hole_frohlich_coupling": 11.0, "hole_polaron_binding_meV": null, "hole_polaron_mass_m_e": null, "mean_longitudinal_polar_phonon_meV": 46}, "ground_state": {"method": "r²SCAN+rVV10", "program": "dft", "energy_above_hull_meV_per_atom": 0, "magnetic_order": "none"}, "notes_on_the_results": {"notes": ["ε∞ is 2.51 and ε₀ is 7.62, and 1/ε∞ − 1/ε₀, as a mean over directions, is 0.264. The longitudinal polar modes that screen most lie between 15 and 80 meV. One mean stands for them only roughly.", "Electrons, at a point near k = (1, 0.3, 0): the conductivity mass is 2.8, and α uses ⟨√m⟩² = 2.5. Summed over the polar modes, α is 7.60, and with a mean phonon of 46 meV the length √(ħ/2mω) is 5.8 Å. The polaron is bound by 415 meV, and its mass is 66. The polaron's binding and mass count as no value, since so strongly coupled a carrier may well trap itself and hop, which a large polaron's model doesn't describe.", "Holes, at a point near k = (0, 0.11, 0): the conductivity mass is 3.7, and α uses ⟨√m⟩² = 5.1, over 2 bands. Summed over the polar modes, α is 10.98, and with a mean phonon of 45 meV the length √(ħ/2mω) is 4.1 Å. The polaron is bound by 703 meV, and its mass is 1300. With the band's anisotropy, the coupling adds to the polaron's mass, to first order, as α = 16.61 would in a round band. The bands' mixing, which is left out, would make the polaron heavier. By direction and band, the masses run from about 1.2 to 23 or more, so one mass stands for them only roughly. The polaron's binding and mass count as no value, since so strongly coupled a carrier may well trap itself and hop, which a large polaron's model doesn't describe.", "Each band within 0.12 eV of an edge is calculated out to 0.4 Å⁻¹ from it, and interpolated smoothly between the calculated directions. The conductivity mass is from the carriers' mean squared speed in those bands, by Boltzmann's weights. Their kT is set to two fifths of the phonons' energy, so that a parabolic band's current would be carried at that energy.", "For the coupling and the range of masses, a band is taken as a parabola in each direction, which understates α and the polaron's mass where it flattens further out. Where it doesn't reach the phonons' energy, the parabola is fitted where it comes nearest to that, and is rough. In the coupling, a split-off band counts by its Boltzmann factor at 300 K, or is left out if it's over 0.04 eV away and flat in some direction. A polaron's mass is the conductivity mass times the factor that Feynman's whole solution gives for the ellipsoid that best fits its band."]}, "run_times": {"this_property": ["r²SCAN+rVV10 finite-difference Γ-point phonons with their ground state (26 atoms, 36 k-points): 4.8 min on 16 vCPUs (Intel Xeon).", "r²SCAN DFPT permittivity and Born charges with their ground state (26 atoms, 36 k-points, further k-points of its own for the field's response): 18 s on 16 vCPUs (AMD EPYC).", "r²SCAN+rVV10 single point with band energies, 4 runs (26 atoms, 36 k-points): from 6 s (bands at 1 k-point) to 48 s (bands at 197 k-points) on 16 vCPUs (Intel Xeon), summing to 98 s.", "Together these used 1.8 vCPU-hours."]}}